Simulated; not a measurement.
{"formula": "RbCaVBr6", "space_group": "P312", "property": "relaxed structure and formation energy", "method": {"name": "r²SCAN+U+rVV10 (U = 1 eV on V)", "program": "dft", "known_error": "On oxides and halides with a U in our tests, it missed measured formation enthalpies by 0.03 eV per atom and volumes by 2% on average. Its competing phases and elements may have used any of our builds. Put on one zero, their energies agreed within 0.13 meV per atom in nine of ten, but about one magnetic run in fifty ended in another state."}, "notes": ["A learned potential took the relaxation's first steps, and DFT finished it. No distortion of lower symmetry was looked for, except any that an order of spins or orbitals brings, so the crystal may be unstable against one.", "The hull is built from a list of measured and predicted phases of these elements, in the same method. Most of those were relaxed by a learned potential and then loosely by DFT, which in a few left the potential's cell as it was.", "The energies of the metals with a U, and of O₂, F₂ and Cl₂, each have a shift that is fitted to measured formation enthalpies.", "The formation energy is relative to bcc Rb, fcc Ca, V's fitted energy and solid Br₂.", "Our list of phases has no other structure of this formula, so none was compared.", "In our tests on five chlorides and bromides, the gap in r²SCAN with a U was up to 1.5 eV too narrow.", "r²SCAN+U+rVV10 can choose the wrong magnetic order, or give one to a crystal that really has none."], "caution": "Some of these results are doubtful; see the notes after them.", "values": {"formation_energy_eV_per_atom": -1.651, "energy_above_hull_meV_per_atom": 48, "band_gap_eV": 1.39, "gap_is_direct": false, "least_direct_gap_eV": 1.47, "density_g_per_cm3": 3.44, "volume_Å3_per_atom": 35.22, "magnetic_order": "ferromagnetic", "kind_of_order_is_decided_in_this_method": false, "net_moment_μB_per_formula_unit": 2.0, "dimensions_of_bonding": 3, "is_polar": false, "nearest_neighbours_Å": {"V–Br": 2.56, "Ca–Br": 2.87, "Rb–Br": 3.36}, "neighbours": {"Rb": "6 Br at 3.36 Å [RbBr₆ octahedron, angles 83 to 102°]", "Ca": "6 Br at 2.87 Å [CaBr₆ octahedron, angles 77 to 95°]", "V": "6 Br at 2.56 Å [VBr₆ octahedron]", "Br": "1 V at 2.56 Å, 1 Ca at 2.87 Å and 1 Rb at 3.36 Å"}, "lowest_mixture_of_other_formulas": [{"formula": "RbCaBr3", "space_group": "Cmcm", "share_of_atoms": 0.556, "formation_energy_eV_per_atom": -2.219, "structure_is_by_analogy": true}, {"formula": "VBr3", "space_group": "P-1", "share_of_atoms": 0.444, "formation_energy_eV_per_atom": -1.048, "structure_is_by_analogy": true}], "energy_above_that_mixture_meV_per_atom": 48}, "structure": {"cell": {"a": 7.074, "c": 7.314}, "sites": [["Rb", "1a", 0, 0, 0], ["Ca", "1d", "1/3", "2/3", 0.5], ["V", "1f", "2/3", "1/3", 0.5], ["Br", "6l", 0.3795, 0.0332, 0.705]], "relaxed_in": "r²SCAN+U+rVV10 (U = 1 eV on V)", "before_relaxation": {"source": "a calculated one from the Alexandria database", "space_group": "P312", "cell": {"a": 7.171, "c": 7.603}, "sites": [["Rb", "1a", 0, 0, 0], ["Ca", "1d", "1/3", "2/3", 0.5], ["V", "1f", "2/3", "1/3", 0.5], ["Br", "6l", 0.3863, 0.035, 0.6995]]}}, "notes_on_the_results": {"notes": ["Through its 6 Br, Ca shares edges with 3 V. Through its 6 Br, V shares edges with 3 Ca. That count leaves out Rb.", "The magnetic order is undecided, since the lowest states are too close to rank with confidence. The spins lie 7.1 Å or more apart and hardly couple, so they would be paramagnetic at all but the lowest temperatures.", "The gap depends on the order: in r²SCAN+U+rVV10 and on the same k-points, another state, with opposed spins and no net moment, has a gap that is 0.06 eV wider.", "Occupations of the d shells' natural orbitals, out of 1 for each spin, with U = 1 eV on V: V, majority 0.99 × 2, 0.31 × 2, 0.13 and minority 0.24 × 2, 0.08, 0.06 × 2.", "The electrons with a U may settle in several states, and this is the lowest that a search found in this cell.", "The band gap is indirect, from M to Γ. Both edges of the gap belong to the majority spin. The least direct gap within one spin lies at M."]}, "run_times": {"relaxation_and_ground_state": ["The learned potential PET-OMat, first guess at the structure, which DFT may not use (9 atoms): 7 s on 4 vCPUs (Intel Xeon).", "r²SCAN+U+rVV10 single point, 2 runs (9 atoms): 30 s (4×4×4 k-mesh, light settings) and 83 s (48 k-points, spin-polarised) on 4 vCPUs (Intel Xeon).", "r²SCAN+U+rVV10 search for the lowest filling of the orbitals, 2 runs (9 atoms, 2×2×2 k-mesh, spin-polarised, light settings): 19 to 66 s each on 4 vCPUs (Intel Xeon).", "r²SCAN+U+rVV10 single point, 4 runs (9 atoms, spin-polarised): from 16 s (3×3×3 k-mesh, light settings) to 23 s (4×4×4 k-mesh, light settings) on 4 vCPUs (Intel Xeon), summing to 76 s.", "r²SCAN+U+rVV10 single point, 3 runs (18 atoms, 32 k-points, spin-polarised, light settings): 11 to 20 s each on 16 vCPUs (Intel Xeon), summing to 51 s.", "r²SCAN+U+rVV10 relaxation, 3 runs (spin-polarised): from 15 s (9 atoms, 150 k-points, 2 steps) to 52 s (18 atoms, 75 k-points, 2 steps) on 16 vCPUs (Intel Xeon), summing to 85 s.", "r²SCAN+U+rVV10 single point with band energies, 3 runs (9 atoms, 150 k-points, spin-polarised): from 20 s (bands at 7 k-points) to 24 s (bands at 35 k-points) on 16 vCPUs (Intel Xeon), summing to 67 s.", "Together these used 73 vCPU-minutes."]}}